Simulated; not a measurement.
{"formula": "Ca4Au3Ge", "space_group": "I4/mmm", "property": "plasma frequency and Fermi velocity", "method": {"name": "r²SCAN", "program": "The DFT code and BoltzTraP2 26.3.1", "known_error": "In our tests on 28 metals, its plasma frequencies missed the measured ones by 13% in the median and were mostly too high, most of all in the magnets Fe and FeSn, at 1.7 and 2.6 times the measured."}, "notes": ["BoltzTraP2 interpolated the bands from 1724 irreducible k-points. The sums over the Fermi surface are at 300 K, without spin–orbit coupling. The plasma frequency is Drude's, unscreened. All electrons are taken to have one mean free path λ, which isn't calculated. Correlations that make electrons heavier are left out."], "values": {"plasma_frequency_eV": 4.08, "rms_fermi_velocity_1e5_m_per_s": 5.8, "resistivity_times_mean_free_path_1e-16_ohm_m2": 18.9, "lowest_plasma_frequency_eV": 2.52, "highest_plasma_frequency_eV": 4.67, "resistivity_times_mean_free_path_along_best_axis_1e-16_ohm_m2": 14.7, "resistivity_times_mean_free_path_along_worst_axis_1e-16_ohm_m2": 44.0}, "structure": {"cell": {"a": 5.149, "c": 14.224}, "sites": [["Ca", "8g", 0, 0.5, 0.1228], ["Au", "2a", 0, 0, 0], ["Au", "4e", 0, 0, 0.2504], ["Ge", "2b", 0, 0, 0.5]], "relaxed_in": "r²SCAN", "starting_structure": "a calculated one from the Alexandria database"}, "ground_state": {"method": "r²SCAN", "program": "dft", "energy_above_hull_meV_per_atom": 50, "magnetic_order": "none"}, "notes_on_the_results": {"notes": ["The plasma frequency is 4.67 eV in the ab plane and 2.52 along c, with a root mean square of 4.08. On their own k-mesh, these sums have 0.45 states per eV and atom at the Fermi level.", "The resistivity times λ is 14.7 × 10⁻¹⁶ Ω m² in the ab plane and 44.0 along c, with a harmonic mean of 18.9."]}, "run_times": {"this_property": ["r²SCAN single point with band energies, 2 runs (8 atoms, 243 k-points): 16 s (bands at 46 k-points) and 17 s (bands at 108 k-points) on 4 vCPUs (AMD EPYC).", "r²SCAN single point with band energies, 8 runs (8 atoms, 243 k-points): from 8 s (bands at 264 k-points) to 18 s (bands at 862 k-points) on 16 vCPUs (AMD EPYC), summing to 1.9 min.", "BoltzTraP2, band interpolation and Boltzmann transport, 5 runs (8 atoms): from 5 s (4 bands, 46 irreducible k-points) to 24 s (5 bands, 1,724 irreducible k-points) on 4 vCPUs (AMD EPYC), summing to 51 s.", "Together these used 35 vCPU-minutes."]}}